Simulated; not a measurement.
{"formula": "MoNiPdPt", "space_group": "P4mm", "property": "plasma frequency and Fermi velocity", "method": {"name": "r²SCAN", "program": "The DFT code and BoltzTraP2 26.3.1", "known_error": "In our tests on 28 metals, its plasma frequencies missed the measured ones by 13% in the median and were mostly too high, most of all in the magnets Fe and FeSn, at 1.7 and 2.6 times the measured."}, "notes": ["BoltzTraP2 interpolated the bands from 2115 irreducible k-points. The sums over the Fermi surface are at 300 K, without spin–orbit coupling. The plasma frequency is Drude's, unscreened. All electrons are taken to have one mean free path λ, which isn't calculated. Correlations that make electrons heavier are left out."], "structure": {"cell": {"a": 2.729, "c": 7.505}, "sites": [["Mo", "1a", 0, 0, 0], ["Ni", "1b", 0.5, 0.5, 0.2228], ["Pd", "1a", 0, 0, 0.4604], ["Pt", "1b", 0.5, 0.5, 0.7385]], "relaxed_in": "r²SCAN", "starting_structure": "a calculated one from the Alexandria database"}, "values": {"plasma_frequency_eV": 6.19, "rms_fermi_velocity_1e5_m_per_s": 5.44, "resistivity_times_mean_free_path_1e-16_ohm_m2": 7.6, "lowest_plasma_frequency_eV": 4.7, "highest_plasma_frequency_eV": 6.81, "resistivity_times_mean_free_path_along_best_axis_1e-16_ohm_m2": 6.44, "resistivity_times_mean_free_path_along_worst_axis_1e-16_ohm_m2": 11.9}, "ground_state": {"method": "r²SCAN", "program": "dft", "energy_above_hull_meV_per_atom": 71, "magnetic_order": "none"}, "notes_on_the_results": {"notes": ["The plasma frequency is 6.81 eV in the ab plane and 4.70 along c, with a root mean square of 6.19. On their own k-mesh, these sums have 0.69 states per eV and atom at the Fermi level.", "The resistivity times λ is 6.44 × 10⁻¹⁶ Ω m² in the ab plane and 11.9 along c, with a harmonic mean of 7.60."]}, "run_times": {"this_property": ["r²SCAN single point with band energies, 6 runs (4 atoms, 768 k-points): from 11 s (bands at 140 k-points) to 42 s (bands at 315 k-points) on 4 vCPUs, summing to 3.0 min.", "r²SCAN single point with band energies, 2 runs (4 atoms, 768 k-points): 7 s (bands at 1,058 k-points) and 8 s (bands at 1,057 k-points) on 16 vCPUs (AMD EPYC).", "BoltzTraP2, band interpolation and Boltzmann transport, 4 runs (4 atoms, 8 bands): from 13 s (140 irreducible k-points) to 46 s (2,115 irreducible k-points) on 4 vCPUs (AMD EPYC), summing to 1.7 min.", "Together these used 23 vCPU-minutes."]}}